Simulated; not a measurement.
{"formula": "BaAgInSe3", "space_group": "P2_1/m", "property": "refractive index and optical absorption", "method": {"name": "r²SCAN+rVV10 by independent particles, moved to HSE06's gap, without excitons, local fields, phonons or spin–orbit coupling", "program": "dft", "known_error": "In our tests on 54 crystals with direct gaps over 1.2 eV, it missed the refractive index measured below the gap by 3% on average, while Abbe numbers were about a quarter too high, and absorption near the edge was often only half the measured."}, "notes": ["The onsets share the error of HSE06's gap. In our tests on 80 compounds of Cu or Ag, HSE06 missed the measured gap by 0.35 eV on average, and was usually too narrow.", "The remaining notes are on the crystal's structure and ground state.", "r²SCAN+rVV10 puts Cu's and Ag's filled d levels too high, so such a compound's gap is typically 0.6 to 1.1 eV too narrow, and can close."], "caution": "Some of these results are doubtful; see the notes after them.", "structure": {"cell": {"a": 8.337, "b": 4.254, "c": 9.335, "beta": 105.49}, "sites": [["Ag", "2e", 0.0753, 0.25, 0.086], ["Ba", "2e", 0.2097, 0.25, 0.7594], ["In", "2e", 0.6761, 0.25, 0.6462], ["Se", "2e", 0.1059, 0.25, 0.3762], ["Se", "2e", 0.5517, 0.25, 0.3511], ["Se", "2e", 0.7353, 0.25, 0.951]], "relaxed_in": "r²SCAN+rVV10", "starting_structure": "a calculated one from the Open Quantum Materials Database"}, "values": {"refractive_index_at_long_wavelengths": 2.74, "electronic_permittivity": 7.51, "refractive_index_at_589_nm": 3.11, "refractive_index_at_589_nm_by_polarisation": {"along b": 3.03, "at 14° from a": 3.08, "at 29° from c": 3.21}, "birefringence_at_long_wavelengths": 0.085, "birefringence_at_589_nm": 0.186, "abbe_number": null, "onset_of_direct_absorption_at_1_per_μm_eV": 1.7, "onset_above_band_gap_eV": 0.38, "onset_of_direct_absorption_at_10_per_μm_eV": 2.64, "direct_absorption_at_589_nm_per_μm": 2.0, "efficiency_of_an_ideal_solar_cell_0.5_μm_thick_by_direct_absorption_percent": 22.1}, "ground_state": {"method": "r²SCAN+rVV10", "program": "dft", "energy_above_hull_meV_per_atom": 53, "magnetic_order": "none"}, "notes_on_the_results": {"notes": ["Every transition is moved up by 0.41 eV, which makes the least direct gap 1.33 eV, as in HSE06. That is also its band gap.", "The transition across r²SCAN+rVV10's least direct gap, at Γ, is weak: its Kane energy 2|p|²/m is 0.44 eV, as a mean over polarisations. The first transition at that point whose mean Kane energy is 1 eV or more lies 0.41 eV higher.", "Direct absorption that is under 1 per μm, but can still matter in a thick piece, begins at the least direct gap of 1.33 eV.", "Some polarisation reaches 1 per μm at 1.65 eV, and at 2.11 eV all of them do, a spread of 0.47 eV. The first polarisation lies along b and the last at 25° from c, 90° apart.", "Up to 8 eV, the mean ε₂, smoothed by 0.1 eV, has a peak of 12 at 5.7 eV.", "Light of 589 nm lies above the direct gap, so the index there is the real part of a complex one, which we haven't tested and which can change fast with the wavelength. The mean index rises by 0.2481 from 656 to 486 nm, for an Abbe number of 8.5, which doesn't count, since the crystal absorbs at or near those wavelengths.", "Sunlight (AM1.5G) offers 35.3 mA/cm² above the band gap of 1.33 eV, of which a film 500 nm thick on a mirror, with no reflection at its front, absorbs 23.6. With only the radiative loss of a perfect absorber with that gap, a film's efficiency would be 22.1%."]}, "run_times": {"this_property": ["HSE06 single point with band energies (12 atoms, 48 k-points, bands at 4 k-points): 38 s on 16 vCPUs (AMD EPYC).", "HSE06 single point (12 atoms, 48 k-points): 30 s on 16 vCPUs (AMD EPYC).", "r²SCAN+rVV10 single point with independent-particle optics (12 atoms, 100 k-points, 50-point k-mesh for the optics, 158 bands, k·p interpolation between the k-points): 28 s on 16 vCPUs (AMD EPYC).", "r²SCAN+rVV10 single point with independent-particle optics (12 atoms, 100 k-points, 1 k-point for the optics, 29 empty bands): 18 s on 16 vCPUs (AMD EPYC).", "Together these used 30 vCPU-minutes."]}}